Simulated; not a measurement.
{"formula": "Y3RuAl3Ge2", "space_group": "P-62m", "property": "relaxed structure and formation energy", "method": {"name": "r²SCAN", "program": "dft", "known_error": "On alloys and other crystals with few anions or none in our tests, it missed measured formation enthalpies by 0.05 eV per atom and volumes by 1.5% on average. Its competing phases and elements may have used any of our builds. Put on one zero, their energies agreed within 0.13 meV per atom in nine of ten, but about one magnetic run in fifty ended in another state."}, "notes": ["A learned potential took the relaxation's first steps, and DFT finished it. No distortion of lower symmetry was looked for, except any that an order of spins or orbitals brings, so the crystal may be unstable against one.", "The hull is built from a list of measured and predicted phases of these elements, in the same method. Most of those were relaxed by a learned potential and then loosely by DFT, which in a few left the potential's cell as it was.", "In our tests the cohesive energies of 22 transition metals missed by 0.4 eV per atom on average, and a compound carries its elements' errors in proportion.", "The states at the Fermi level are averaged over about 0.1 eV.", "The formation energy is relative to hcp Y (ferromagnetic in r²SCAN, unlike the real metal; the moments lower that metal by about 40 meV per Y atom), hcp Ru, fcc Al and diamond Ge.", "Our list of phases has no other structure of this formula, so none was compared."], "values": {"formation_energy_eV_per_atom": -0.872, "energy_above_hull_meV_per_atom": 0, "cohesive_energy_eV_per_atom": 5.0, "band_gap_eV": 0.0, "states_at_fermi_level_per_eV_per_atom": 0.26, "unenhanced_sommerfeld_coefficient_mJ_per_K2_per_mol_of_atoms": 0.62, "density_g_per_cm3": 5.54, "volume_Å3_per_atom": 19.79, "magnetic_order": "none", "dimensions_of_bonding": 3, "is_polar": false, "nearest_neighbours_Å": {"Ru–Al": 2.64, "Al–Ge": 2.78, "Y–Ru": 2.91}, "neighbours": {"Y": "1 Ru at 2.91 Å, 4 Ge at 2.98 Å, 6 Al (2 at 3.27 and 4 at 3.29 Å) and 4 Y at 3.62 Å", "Ru": "6 Al at 2.64 Å and 3 Y at 2.91 Å", "Al": "2 Ru at 2.64 Å, 2 Al at 2.72 Å, 2 Ge at 2.78 Å and 6 Y (2 at 3.27 and 4 at 3.29 Å)", "Ge": "3 Al at 2.78 Å and 6 Y at 2.98 Å"}, "lowest_mixture_of_other_formulas": [{"formula": "Y4Ge3", "space_group": "I-43d", "share_of_atoms": 0.467, "formation_energy_eV_per_atom": -1.013, "structure_is_by_analogy": true}, {"formula": "RuAl2", "space_group": "Fddd", "share_of_atoms": 0.3, "formation_energy_eV_per_atom": -0.769, "structure_is_from": "the Materials Project"}, {"formula": "YAl2", "space_group": "Fd-3m", "share_of_atoms": 0.133, "formation_energy_eV_per_atom": -0.581, "structure_is_from": "the Materials Project"}, {"formula": "Y2RuAl4Ge2", "space_group": "I4/mmm", "share_of_atoms": 0.1, "formation_energy_eV_per_atom": -0.748, "structure_is_by_analogy": true}], "energy_above_that_mixture_meV_per_atom": -16}, "structure": {"cell": {"a": 6.967, "c": 4.237}, "sites": [["Y", "3f", 0.417, 0, 0], ["Ru", "1a", 0, 0, 0], ["Al", "3g", 0.7749, 0, 0.5], ["Ge", "2d", "1/3", "2/3", 0.5]], "relaxed_in": "r²SCAN", "before_relaxation": {"source": "a calculated one from the Alexandria database", "space_group": "P-62m", "cell": {"a": 6.979, "c": 4.263}, "sites": [["Y", "3f", 0.4172, 0, 0], ["Ru", "1a", 0, 0, 0], ["Al", "3g", 0.7736, 0, 0.5], ["Ge", "2d", "1/3", "2/3", 0.5]]}}, "notes_on_the_results": {"notes": ["The relaxed crystal is itself among the listed phases, one from Alexandria.", "No lower state came from starting with parallel spins.", "It has no gap, as the valence and conduction bands overlap, by at least 0.25 eV."]}, "run_times": {"relaxation_and_ground_state": ["The learned potential PET-MAD, first guess at the structure, which DFT may not use (9 atoms): 12 s on 4 vCPUs (AMD EPYC).", "r²SCAN single point, 5 runs (9 atoms): from 9 s (225 k-points, light settings) to 21 s (96 k-points, spin-polarised) on 4 vCPUs (AMD EPYC), summing to 77 s.", "r²SCAN relaxation (9 atoms, 243 k-points, 4 steps): 18 s on 4 vCPUs (AMD EPYC).", "r²SCAN single point with band energies, 2 runs (9 atoms, 324 k-points): 8 s (bands at 134 k-points) and 13 s (bands at 363 k-points) on 16 vCPUs (AMD EPYC).", "r²SCAN single point with band energies (9 atoms, 324 k-points, bands at 33 k-points): 18 s on 4 vCPUs (AMD EPYC).", "Together these used 14 vCPU-minutes."]}}